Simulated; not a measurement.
{"title": "The residual resistivity of Cu (fcc) with Ti on sites of Cu, 12.0 for each 100 of all its sites", "composition, at.%": {"Cu": 88.0, "Ti": 12.0}, "the perfect crystal": "Cu (fcc), Fm-3m (225)", "series": ["The residual resistivity of Cu (fcc) with Ti on sites of Cu", "The residual resistivity of Cu (fcc) with defects, about 12 for each 100 of all the crystal's sites", "The residual resistivity of metals with Ti on sites of the host, about 12 for each 100 of all the crystal's sites"], "method": "The Kubo–Greenwood formula, summed by our own script on the levels and velocities of plane-wave PAW DFT in VASP 6.6.1, in r²SCAN, PBEsol and LDA, all on structures that PBEsol relaxed at 400 eV on 2×2×2 k-points. Each method has one self-consistent run on each cell, on 8 other inequivalent k-points, at 400 eV, with a Gaussian smearing of 0.1 eV and the PBE PAW datasets Ti_pv and Cu. The runs have no spin, and no moments were tried. A periodic cell conducts perfectly by itself, so each one's conductivity, as a mean over directions, was summed with an added scattering rate η of 0.1 to 0.5 eV (a Lorentzian's half width), and fitted to 1/(ρ + aη) + cη. The result is the cells' mean ρ, and the extrapolation is our own. The atoms are at rest, so it leaves out phonons, as well as grain boundaries, surfaces, spin–orbit coupling and localisation beyond the cell.", "structures found by": "Three supercells of different shapes each had 208 Cu sites. In each, 25 random Cu atoms were replaced by Ti. Each cell was shaken and relaxed on the learned potential PET-MAD, and PBEsol then relaxed its atoms and its cell. The disorder is frozen in, and wasn't annealed. We didn't calculate whether the crystal would hold so much, or would hold it in this form, so a real film may instead have other defects, clusters or a second phase.", "our tests": "We compared about 680 of our results with about 3 defects for each 100 sites, in PBEsol, with the dilute limit by another method and program, which they needn't match exactly. In hosts with ample carriers, about 530 defects with no spin gave a median of 0.99 times that limit, with four fifths between 0.78 and 1.22 times, and all between 0.3 and 2.5. Another 70 weak scatterers, whose limit is under 5 µΩ·cm, gave 0.8 to 2.3 times, and 34 that were run with spin 0.2 to 1.9. In semimetals and other hosts with few carriers, 46 gave 0.1 to 3.3 times. That leaves out the cases that we call unresolved and ten whose guests lay in another place, and no larger amount was compared. The functionals share these errors, so their spread is no bound on them.", "lab check": "This method narrowly passed its lab check on crystals. r²SCAN (or PBEsol, for three with moments) was off by a factor of 1.32 on average, where our limit for passing is 1.35, against the measured residual resistivities of 21 crystals with 2 to 26% of vacancies or solutes. It gave 0.6 to 1.3 times the measured value, but 3.5 times for one nitride whose perfect crystal is unstable. It put in the right order all ten pairs that differ only in amount, and whose measured values differ by over 20%. None had interstitials or exchanged atoms, and none was of NiAl, TiN, Ru, Mo, Rh or Ir.", "results": {"r²SCAN": {"the residual resistivity, in µΩ·cm": 114, "the same from each cell alone, µΩ·cm": [109, 119, 115], "the same from η of 0.2 to 0.6 eV, µΩ·cm": 114, "the same for the perfect crystal, which should give zero, µΩ·cm": 0.0, "states at the Fermi level, per eV and atom": 0.48, "the perfect crystal's states there": 0.29}, "PBEsol": {"the residual resistivity, in µΩ·cm": 114, "the same from each cell alone, µΩ·cm": [108, 120, 115], "the same from η of 0.2 to 0.6 eV, µΩ·cm": 114, "the same for the perfect crystal, which should give zero, µΩ·cm": 0.0, "states at the Fermi level, per eV and atom": 0.52, "the perfect crystal's states there": 0.31}, "LDA": {"the residual resistivity, in µΩ·cm": 115, "the same from each cell alone, µΩ·cm": [110, 120, 115], "the same from η of 0.2 to 0.6 eV, µΩ·cm": 115, "the same for the perfect crystal, which should give zero, µΩ·cm": 0.0, "states at the Fermi level, per eV and atom": 0.53, "the perfect crystal's states there": 0.31}}, "the methods' range, as % of their mean": 1, "the resistivity over the number of defects for each 100 of all the sites, µΩ·cm": {"r²SCAN": 9.5, "PBEsol": 9.5, "LDA": 9.6}, "each element's rough share of the states at the Fermi level within the atoms' spheres, in r²SCAN, %": {"Cu": 57, "Ti": 43}, "the relaxed cells, in PBEsol": {"density, g/cm³": 8.6, "the perfect crystal's density, g/cm³": 9.37, "swelling over the perfect crystal with as many sites, % by volume (unsure by 0.5 points or more)": 5.7, "the largest principal strain of any cell against the perfect crystal, at equal volumes, % (unsure by up to 2 points)": 0.4, "rms move of the atoms from their sites, Å": 0.07, "shortest and typical distance from an atom of the first element to the nearest of the second, Å": {"Ti–Ti": [2.49, 2.7], "Ti–Cu": [2.51, 2.55], "Cu–Cu": [2.45, 2.5]}}, "the first cell": {"vectors, Å": [[3.613, -9.079, 9.087], [3.619, -7.239, -10.883], [12.648, 5.437, -0.012]], "atoms, Å": [["Ti", 14.43, -12.75, -1.84], ["Ti", 18.14, -9.05, -1.81], ["Ti", 14.51, -10.76, -0.01], ["Ti", 7.27, -5.49, -9.05], ["Ti", 5.42, -9.06, -7.26], ["Ti", 10.85, -3.64, -7.21], ["Ti", 5.44, -10.88, -5.42], ["Ti", 14.37, -5.45, -1.78], ["Ti", 9.03, -12.62, -0.03], ["Ti", 5.42, -7.29, -5.41], ["Ti", 7.24, -9.05, -1.82], ["Ti", 12.67, -9.04, 3.63], ["Ti", 5.4, -5.49, -3.69], ["Ti", 9.09, -3.72, -1.84], ["Ti", 16.29, -3.6, 5.45], ["Ti", 18.01, -7.21, 3.63], ["Ti", 5.41, -3.65, -1.76], ["Ti", 7.21, -1.77, -1.89], ["Ti", 9.08, 0.06, -1.88], ["Ti", 3.56, -7.27, -0.01], ["Ti", 9.09, -1.81, 0.11], ["Ti", 8.98, -7.28, 5.46], ["Ti", 10.79, -5.43, 5.39], ["Ti", 12.66, -3.62, 5.48], ["Ti", 10.84, 3.64, -0.03], ["Cu", 16.22, -3.63, -9.08], ["Cu", 16.2, -5.48, -7.26], ["Cu", 16.21, -7.28, -5.44], ["Cu", 14.39, -10.82, -3.58], ["Cu", 16.24, -8.99, -3.63], ["Cu", 18.06, -7.23, -3.64], ["Cu", 16.27, -10.84, -1.9], ["Cu", 10.82, -5.46, -9.04], ["Cu", 12.66, -3.63, -9.06], ["Cu", 14.42, -1.8, -9.08], ["Cu", 9.03, -9.1, -7.26], ["Cu", 10.86, -7.27, -7.25], ["Cu", 12.68, -5.47, -7.22], ["Cu", 14.46, -3.64, -7.27], ["Cu", 9.05, -10.88, -5.45], ["Cu", 10.85, -9.06, -5.48], ["Cu", 12.63, -7.28, -5.46], ["Cu", 14.44, -5.48, -5.43], ["Cu", 16.17, -3.66, -5.42], ["Cu", 9.08, -12.65, -3.6], ["Cu", 10.85, -10.84, -3.65], ["Cu", 12.61, -9.06, -3.64], ["Cu", 14.41, -7.27, -3.66], ["Cu", 16.21, -5.48, -3.61], ["Cu", 9.0, -14.48, -1.8], ["Cu", 10.88, -12.67, -1.81], ["Cu", 12.61, -10.81, -1.81], ["Cu", 14.45, -9.0, -1.85], ["Cu", 16.26, -7.24, -1.78], ["Cu", 16.31, -8.98, 0.0], ["Cu", 18.12, -7.19, 0.03], ["Cu", 5.39, -7.22, -9.05], ["Cu", 9.01, -3.6, -9.07], ["Cu", 7.3, -7.3, -7.24], ["Cu", 9.08, -5.47, -7.21], ["Cu", 12.73, -1.79, -7.23], ["Cu", 14.44, 0.05, -7.32], ["Cu", 7.31, -9.09, -5.37], ["Cu", 9.07, -7.28, -5.47], ["Cu", 10.87, -5.5, -5.43], ["Cu", 12.73, -3.64, -5.44], ["Cu", 14.47, -1.79, -5.44], ["Cu", 7.28, -10.9, -3.62], ["Cu", 9.12, -9.06, -3.64], ["Cu", 10.85, -7.29, -3.63], ["Cu", 12.63, -5.48, -3.65], ["Cu", 14.41, -3.65, -3.62], ["Cu", 7.23, -12.6, -1.83], ["Cu", 9.11, -10.83, -1.83], ["Cu", 10.83, -9.06, -1.78], ["Cu", 12.62, -7.32, -1.8], ["Cu", 16.25, -3.66, -1.83], ["Cu", 7.25, -14.49, 0.05], ["Cu", 10.9, -10.85, 0.03], ["Cu", 12.62, -9.0, 0.05], ["Cu", 14.44, -7.28, 0.02], ["Cu", 16.27, -5.41, 0.0], ["Cu", 12.63, -10.87, 1.86], ["Cu", 14.52, -9.05, 1.86], ["Cu", 16.25, -7.21, 1.77], ["Cu", 3.53, -7.22, -7.28], ["Cu", 5.41, -5.43, -7.21], ["Cu", 7.26, -3.59, -7.22], ["Cu", 7.3, -5.42, -5.5], ["Cu", 9.05, -3.62, -5.39], ["Cu", 10.89, -1.8, -5.46], ["Cu", 12.68, -0.01, -5.47], ["Cu", 5.38, -9.08, -3.59], ["Cu", 7.34, -7.25, -3.63], ["Cu", 9.08, -5.5, -3.68], ["Cu", 10.92, -3.66, -3.71], ["Cu", 12.65, -1.82, -3.66], ["Cu", 14.43, -0.01, -3.61], ["Cu", 5.38, -10.91, -1.82], ["Cu", 9.11, -7.23, -1.78], ["Cu", 10.92, -5.5, -1.81], ["Cu", 12.58, -3.63, -1.8], ["Cu", 14.36, -1.87, -1.81], ["Cu", 7.21, -10.84, 0.02], ["Cu", 9.07, -9.07, 0.02], ["Cu", 10.83, -7.24, 0.06], ["Cu", 12.61, -5.48, 0.05], ["Cu", 14.39, -3.64, 0.03], ["Cu", 7.23, -12.67, 1.85], ["Cu", 9.04, -10.86, 1.84], ["Cu", 10.82, -9.08, 1.82], ["Cu", 12.68, -7.24, 1.81], ["Cu", 14.47, -5.43, 1.77], ["Cu", 16.25, -3.63, 1.83], ["Cu", 14.53, -7.21, 3.62], ["Cu", 16.24, -5.4, 3.61], ["Cu", 3.52, -5.44, -5.47], ["Cu", 5.39, -3.62, -5.48], ["Cu", 7.2, -1.82, -5.4], ["Cu", 3.51, -7.3, -3.56], ["Cu", 7.24, -3.65, -3.68], ["Cu", 9.14, -1.82, -3.68], ["Cu", 10.94, 0.04, -3.68], ["Cu", 12.67, 1.83, -3.61], ["Cu", 5.41, -7.24, -1.82], ["Cu", 7.27, -5.51, -1.78], ["Cu", 10.89, -1.8, -1.83], ["Cu", 12.67, 0.0, -1.81], ["Cu", 5.41, -9.06, 0.0], ["Cu", 7.24, -7.24, 0.04], ["Cu", 9.07, -5.47, 0.07], ["Cu", 10.89, -3.68, 0.06], ["Cu", 12.62, -1.82, 0.03], ["Cu", 14.39, -0.02, 0.01], ["Cu", 5.41, -10.83, 1.81], ["Cu", 7.24, -9.06, 1.77], ["Cu", 9.01, -7.27, 1.83], ["Cu", 10.85, -5.45, 1.88], ["Cu", 12.66, -3.62, 1.85], ["Cu", 14.42, -1.81, 1.84], ["Cu", 7.21, -10.85, 3.6], ["Cu", 9.01, -9.08, 3.6], ["Cu", 10.81, -7.25, 3.54], ["Cu", 12.71, -5.45, 3.58], ["Cu", 14.46, -3.59, 3.61], ["Cu", 12.68, -7.2, 5.38], ["Cu", 14.48, -5.46, 5.46], ["Cu", 3.58, -3.6, -3.66], ["Cu", 5.33, -1.81, -3.69], ["Cu", 7.2, 0.05, -3.71], ["Cu", 3.51, -5.44, -1.8], ["Cu", 10.92, 1.83, -1.83], ["Cu", 12.72, 3.62, -1.8], ["Cu", 5.42, -5.48, 0.02], ["Cu", 7.26, -3.68, 0.07], ["Cu", 10.92, 0.04, 0.02], ["Cu", 12.69, 1.82, 0.01], ["Cu", 5.41, -7.28, 1.82], ["Cu", 7.2, -5.46, 1.82], ["Cu", 9.05, -3.68, 1.83], ["Cu", 10.91, -1.79, 1.87], ["Cu", 12.65, 0.01, 1.83], ["Cu", 5.43, -9.07, 3.6], ["Cu", 7.2, -7.29, 3.58], ["Cu", 8.95, -5.44, 3.59], ["Cu", 10.84, -3.59, 3.57], ["Cu", 12.67, -1.78, 3.65], ["Cu", 14.48, 0.0, 3.61], ["Cu", 5.43, -10.88, 5.48], ["Cu", 7.16, -9.11, 5.44], ["Cu", 14.49, -1.73, 5.45], ["Cu", 10.8, -7.34, 7.26], ["Cu", 12.66, -5.53, 7.25], ["Cu", 14.51, -3.61, 7.26], ["Cu", 1.82, -3.62, -1.8], ["Cu", 3.57, -1.82, -1.79], ["Cu", 5.32, -0.05, -1.8], ["Cu", 3.56, -3.66, 0.06], ["Cu", 5.41, -1.81, 0.06], ["Cu", 7.19, 0.01, 0.05], ["Cu", 9.05, 1.76, 0.04], ["Cu", 3.61, -5.43, 1.82], ["Cu", 5.42, -3.66, 1.79], ["Cu", 7.2, -1.85, 1.85], ["Cu", 9.04, 0.04, 1.87], ["Cu", 10.84, 1.78, 1.84], ["Cu", 3.64, -7.23, 3.6], ["Cu", 5.45, -5.46, 3.61], ["Cu", 7.2, -3.63, 3.61], ["Cu", 9.02, -1.84, 3.58], ["Cu", 10.83, -0.05, 3.66], ["Cu", 5.5, -7.24, 5.44], ["Cu", 7.21, -5.4, 5.43], ["Cu", 8.99, -3.61, 5.41], ["Cu", 10.77, -1.85, 5.42], ["Cu", 5.44, -9.06, 7.32], ["Cu", 7.16, -7.26, 7.32], ["Cu", 8.95, -5.42, 7.26], ["Cu", 1.81, -1.84, 0.07], ["Cu", 3.6, -0.06, 0.02], ["Cu", 5.38, 1.75, -0.05], ["Cu", 1.78, -3.67, 1.85], ["Cu", 3.63, -1.83, 1.8], ["Cu", 5.47, -0.04, 1.85], ["Cu", 3.68, -3.67, 3.62], ["Cu", 3.7, -5.47, 5.43], ["Cu", 3.68, -7.19, 7.25], ["Cu", 0.06, 0.0, 0.02]]}, "run_times": ["relaxations with the learned potential PET-MAD, and not DFT, 4 runs (208 atoms): 27 to 42 s each on 4 vCPUs (AMD EPYC, Intel Xeon).", "PBEsol relaxation, in VASP, 4 runs (208 atoms): 903 to 4,444 s each on 32 vCPUs (AMD EPYC, Intel Xeon).", "r²SCAN single point with optical matrix elements, in VASP, 6 runs (208 atoms): 2,275 to 5,807 s each on 32 vCPUs (AMD EPYC, Intel Xeon).", "PBEsol single point with optical matrix elements, in VASP, 6 runs (208 atoms): 2,152 to 5,741 s each on 32 vCPUs (AMD EPYC, Intel Xeon).", "LDA single point with optical matrix elements, in VASP, 6 runs (208 atoms): 2,284 to 4,160 s each on 32 vCPUs (AMD EPYC, Intel Xeon)."]}